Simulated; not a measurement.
{"stack_from_the_bottom_up": "CoSi(001) | about 28 O atoms per nm² | CoSi(001)", "subject": "The electrical resistance and the adhesion of a join that holds foreign atoms, such as an etch, a precursor or the air leaves, as at the floor of a via in a chip's wiring.", "series": ["Conductors on both sides of about 28 O atoms per nm² (what changes is the conductor)", "O between two crystals of CoSi(001) (what changes is its amount)"], "method": {"structure": "Plane-wave PAW r²SCAN in our DFT code, at 0 K, with a smooth cutoff centred on 540 eV and no spin–orbit coupling. The slab has 194 atoms and 77 Å², with vacuum beyond it and a dipole correction. Its crystals share one plane lattice, at which each bulk was relaxed along the normal. Each lead's outer planes keep that bulk's spacing, and the upper ones move as one block. The rest was relaxed with 12 k-points in the plane and 0.2 eV of Gaussian smearing, with spin. The candidate forms were ranked without spin, and only the lowest few were tried with it.", "search": "The learned potentials PET-MAD-XS and PET-MAD proposed forms, in 3,915 relaxations and short anneals. Those varied each crystal's translation and twin, the foreign atoms' places, those of a compound's unlike atoms, and the number of each lead's atoms at its face (by whole formula units), which come from or go to its bulk. The first, independent searches ended 0.36, 0.41, 0.54 and 0.87 J/m² over PET-MAD's lowest, and others went on from their forms, so a lower one may well exist. r²SCAN relaxed 12 forms, and the lowest that kept both leads' crystals whole is given. The faces, their orientation and the repeat were chosen, and the foreign atoms were kept at the join and from forming a gas's molecules, so their loss wasn't tried.", "resistance": "Landauer transmission at zero bias between two semi-infinite perfect crystals, from plane-wave PAW DFT in our DFT code, in r²SCAN, PBEsol and LDA, all on one structure. The junction's potential comes from a slab of 370 atoms, with about 15 Å or more of each crystal, k-points that span 38 Å or more, Fermi–Dirac occupations at 300 K and no search for lower electronic states. Each crystal's potential comes from a bulk run of its own. The plane waves fade out smoothly around 540 eV in r²SCAN, 510 eV in PBEsol and 540 eV in LDA. The conductance per area, G, is averaged over the electrons' energies at 300 K, with the atoms at rest, and is summed over 2,424 inequivalent k-points in r²SCAN, which the program refined. With G₁ and G₂ the perfect crystals' ballistic conductances, the specific resistance is 1/G − (1/G₁ + 1/G₂)/2, a formula that takes the arriving electrons' directions to be randomised. G is both spins' sum, as if they mixed freely in the crystals. 1 fΩ m² is 10⁻¹⁵ Ω m².", "adhesion": "The work of separation is the least that was found for a cut at the join, with the foreign atoms free to take any place on either face, so a fast crack may need more. The leads' atoms only relax after each such move, though that can rebuild a face. None comes from or goes to the bulk on parting, so the faces keep any vacancies of the join. The potentials relaxed 1,113 partings, and r²SCAN their best 5. Those came from two independent searches, whose works differed by 0.28 J/m² (31.7%). They tried other places for the foreign atoms only in cuts that ran among them or within about a plane of the nearest, though then from any depth, and only relaxed the other cuts. Each half keeps the stack's plane lattice, and was shaken and relaxed by r²SCAN, with no other search for reconstructions. The energies are single points with 24 k-points and 0.15 eV of smearing, extrapolated to none, each with a search for lower electronic states, which tries other magnetic orders in r²SCAN only. PBEsol and RPBE use r²SCAN's structures, scaled evenly to their own mean volume of the two leads."}, "checks_and_errors": {"resistance": "This method missed its lab check. On sharp joins of 27 pairs of elemental metals, the main method differed from the resistances measured in cold, mostly sputtered multilayers by a factor of 1.8 on average, with 16 too high, and several off by over threefold. A magnet counted by a quarter of the sum of its two spins' resistances. Without the 4 pairs that mix most in those samples the mean factor was 1.6. Where two pairs' measurements differ by over 75%, it ordered them rightly 83% of the time. Through a layer of h-BN it was many orders of magnitude under the one measurement, whose transferred sheet may not have been in clean contact. We found no usable measurement for a conducting liner, a residue or a compound's join. As a second code, SIESTA with TBtrans repeated 88 of our smaller junctions in PBEsol, on the same structures and by the same formula. Of those, 53 had a liner or residue, and 81 were drawn at random. It gave no result on 2 more. It hadn't finished 2 more. Our DFT code's whole resistance differed from SIESTA's by a median 1.9%, and by at most 17%.", "adhesion": "Works of adhesion missed our lab check, on 12 similar pairs, nearly all with Cu. Clean cells at 0 K differed from the measurements, most of which were made hot, by 99% of their size on average (10 too high).", "our_tests_of_these_stacks": "In 12 stacks, longer leads with refined k-points moved the resistance by under 4%, but by 9% through graphene. In eight, denser k-points moved the work by under 1%. The structure is far less sure. Nearly tied forms have differed twofold in resistance. In ten such joins a repeat of 1.6 to 2 times the area, with nearly the same amount, changed the resistance by a median 11% and by up to 33%. It changed the work by a median 11% and by up to 43%, except that the weakest join's doubled. Those changes include any misses of the searches. In 12 drawn at random, a search of twice the effort from another seed ended over 0.01 J/m² lower twice and higher twice, by up to 0.09 J/m² (about 4% of a typical work). ", "limits": "A join with foreign atoms is in the lowest form that was found with the conductors' faces free to rearrange, and not as a process would leave it. Leads of one conductor are aligned or twinned, so their clean join has no ordinary grain boundary and little or no resistance, whereas two conductors' has its own. The repeat is too small for wide islands. Semilocal functionals can make an oxide or a halide conduct too well."}, "layers_in_r²SCAN": {"lower CoSi": {"crystal": "B20", "surface_cells": 4, "principal_strains_in_the_plane_percent": [0.0, 0.0], "strain_along_the_normal_percent": 0.0}, "O": {"atoms": {"O": 22}, "atoms_per_nm2": 28.6, "range_of_their_heights_A": 5.14}, "upper CoSi": {"crystal": "B20", "surface_cells": 4, "principal_strains_in_the_plane_percent": [0.0, 0.0], "strain_along_the_normal_percent": 0.0, "least_angle_between_its_closest_rows_and_those_of_the_crystal_below_deg": 0}, "the_conductor's_atoms_at_the_join_beyond_two_perfect_faces": 12}, "resistance": {"range_across_methods_as_percent_of_their_mean": 247.1, "what_it_adds_to_a_via_of_10_by_10_nm_in_r²SCAN_ohm": 330000, "spin": "r²SCAN's resistance is with spin, and with moments of up to 2.0 μB at or near the join. Without spin the same structure has 2560 fΩ m² (92% less), though that slab has about 15 Å of each crystal, k-points that span 57 Å and Fermi–Dirac occupations at 300 K. PBEsol and LDA kept moments too, so the value without spin needn't be the truer one.", "r²SCAN_without_spin": {"specific_resistance_fOhm_m2": 2560, "conductance_per_fOhm_m2": 0.0003889, "perfect_crystal's_ballistic_conductance_per_fOhm_m2": 0.0656, "percent_of_channels_reflected": 99.4, "program's_estimate_of_the_k_sum's_error_in_the_conductance_percent": 0.9, "doubts": ["In r²SCAN: the program recommends a higher cutoff, though in four stacks with CoSi one that was 1.6 times as high changed PBEsol's resistance by under 0.3%.", "Some of these results are doubtful; see the notes after them."], "notes_on_the_results": {"doubts": ["In r²SCAN: a crystal's potential in the slab strays from its bulk's by over 0.15 eV somewhere, so the slab may be too short.", "In r²SCAN: a crystal has few channels. ", "In r²SCAN: under 1% of the channels pass, so this is tunnelling, for which the method gives only trends and orders of magnitude."]}}}, "adhesion": {"the weakest cut": {"work_of_separation_J_m2": {"r²SCAN": 0.87, "PBEsol": 0.84, "RPBE": 0.42}, "O_atoms_on_each_half": {"lower": 22, "upper": 0}, "outer_layers_of_each_relaxed_half_ending_at_its_face": {"lower": "7 O + 1 Si (over 1.1 Å) / 12 O + 7 Si (over 2.1 Å) / 2 O + 1 Si / 1 O", "upper": "4 Co + 4 Si / 4 Co + 4 Si / 11 Co + 5 Si (over 1.1 Å) / 1 Co"}, "work_functions_of_the_parted_faces_in_r²SCAN_eV": {"lower half": 5.69, "upper half": 4.38}}}, "other_low_forms": [{"r²SCAN_energy_over_the_given_form_J_m2": 0.045, "r²SCAN_specific_resistance_fOhm_m2": 14400, "doubts": ["In r²SCAN: the program recommends a higher cutoff, though in four stacks with CoSi one that was 1.6 times as high changed PBEsol's resistance by under 0.3%.", "Some of these results are doubtful; see the notes after them."], "notes_on_the_results": {"doubts": ["In r²SCAN: the sum over k-points may be over 5% off.", "In r²SCAN: a crystal's potential in the slab strays from its bulk's by over 0.15 eV somewhere, so the slab may be too short.", "In r²SCAN: a crystal has few channels. ", "In r²SCAN: under 1% of the channels pass, so this is tunnelling, for which the method gives only trends and orders of magnitude."]}}, {"r²SCAN_energy_over_the_given_form_J_m2": 0.133, "the_conductor's_atoms_at_the_join_beyond_two_perfect_faces": 10, "r²SCAN_specific_resistance_fOhm_m2": 11200, "doubts": ["In r²SCAN: the program recommends a higher cutoff, though in four stacks with CoSi one that was 1.6 times as high changed PBEsol's resistance by under 0.3%.", "Some of these results are doubtful; see the notes after them."], "notes_on_the_results": {"doubts": ["In r²SCAN: a crystal's potential in the slab strays from its bulk's by over 0.15 eV somewhere, so the slab may be too short.", "In r²SCAN: a crystal has few channels. ", "In r²SCAN: under 1% of the channels pass, so this is tunnelling, for which the method gives only trends and orders of magnitude."]}}], "with_copper_for_comparison": {"Cu(111) | about 28 O atoms per nm² | Cu(111)": {"specific_resistance_fOhm_m2": {"r²SCAN": 71.8, "PBEsol": 53.6, "LAK": 84.1}, "work_of_separation_J_m2": {"r²SCAN": 1.22, "PBEsol": 1.03, "RPBE": 0.43}, "notes": ["On parting, 21 Cu of the leads moved by over 1 Å (up to 3.6), and the work includes whatever that rebuilding gains."]}}, "bonds_and_charges_in_r²SCAN": {"O": {"its_atoms": {"O": {"atoms": 22, "mean_bader_charge_e": -1.68, "mean_hirshfeld_moment_muB": 0.0}}, "their_neighbours": {"O-O": {"shortest_A": 2.49}, "O-Si": {"shortest_A": 1.59, "within_2.12_A": {"for_each_atom": 2.0, "mean_A": 1.63}}, "O-Co": {"shortest_A": 2.02, "within_2.35_A": {"for_each_atom": 0.1, "mean_A": 2.15}}}, "the_leads'_atoms_within_its_range_of_heights": {"Si": {"atoms": 9, "mean_bader_charge_e": 3.09, "mean_hirshfeld_moment_muB": 0.0}}, "the_leads'_atoms_that_it_touches_beyond_that_range": {"Co": {"atoms": 3, "mean_bader_charge_e": 0.19, "mean_hirshfeld_moment_muB": 0.53}, "Si": {"atoms": 9, "mean_bader_charge_e": 1.33, "mean_hirshfeld_moment_muB": -0.02}}}, "the leads' deeper relaxed planes": {"lower CoSi": {"Co": {"atoms": 16, "mean_bader_charge_e": -0.47, "mean_hirshfeld_moment_muB": 0.07}, "Si": {"atoms": 16, "mean_bader_charge_e": 0.5, "mean_hirshfeld_moment_muB": -0.01}}, "upper CoSi": {"Co": {"atoms": 16, "mean_bader_charge_e": -0.5, "mean_hirshfeld_moment_muB": -0.04}, "Si": {"atoms": 16, "mean_bader_charge_e": 0.51, "mean_hirshfeld_moment_muB": 0.01}}}, "net_bader_charge_e_per_nm2": {"O": -48.1}}, "notes": ["From the bottom up, the repeat's layers of atoms around the O are 4 Co + 4 Si / 4 Co + 4 Si / 10 Co + 8 Si + 2 O (over 2.2 Å) / 7 O + 1 Si (over 0.9 Å) / 13 O + 8 Si + 1 Co (over 3.1 Å) / 11 Co + 5 Si (over 1.2 Å) / 4 Co + 4 Si, with 0.8, 2.3, 2.3, 2.3, 3.7 and 1.9 Å between their mean heights. One plane there is crossed by no bond of under 2.64 Å between the leads' atoms.", "On parting, 3 Si of the leads moved by over 1 Å (up to 2.0), and the work includes whatever that rebuilding gains.", "In r²SCAN, PBEsol and LDA: a crystal's potential in the slab strays from its bulk's by over 0.15 eV somewhere, so the slab may be too short.", "In r²SCAN, PBEsol and LDA: a crystal has few channels. ", "In r²SCAN, PBEsol and LDA: under 1% of the channels pass, so this is tunnelling, for which the method gives only trends and orders of magnitude.", "In r²SCAN, PBEsol and LDA: the program recommends a higher cutoff, though in four stacks with CoSi one that was 1.6 times as high changed PBEsol's resistance by under 0.3%.", "In PBEsol and LDA: some or all of the moments that the run started with faded.", "The largest moment between the leads is 2.0 μB in r²SCAN, 1.7 μB in PBEsol and 1.6 μB in LDA.", "r²SCAN found moments of up to 2.0 μB in the stack, 1.4 μB in the lower half and 2.1 μB in the upper half, counting the slab's far faces.", "PBEsol found moments of up to 1.7 μB in the stack, 0.8 μB in the lower half and 1.9 μB in the upper half, counting the slab's far faces.", "RPBE found moments of up to 1.8 μB in the stack, 1.1 μB in the lower half and 2.0 μB in the upper half, counting the slab's far faces."], "structure": {"about": "The relaxed slab. Its first 32 atoms and its next 32 are perfect crystal, which the lower and the upper lead continue.", "cell_A": [[8.7648, 0.0, 0.0], [0.0, 8.7648, 0.0], [0.0, 0.0, 41.0]], "atoms_A": [["Co", 3.106, 2.191, 9.606], ["Co", 3.106, 6.574, 9.606], ["Co", 7.488, 2.191, 9.606], ["Co", 7.488, 6.574, 9.606], ["Si", 2.238, 0.047, 9.559], ["Si", 2.238, 4.429, 9.559], ["Si", 6.621, 0.047, 9.559], ["Si", 6.621, 4.429, 9.559], ["Si", 0.868, 2.238, 8.738], ["Si", 0.868, 6.621, 8.738], ["Si", 5.25, 2.238, 8.738], ["Si", 5.25, 6.621, 8.738], ["Co", 0.0, 0.0, 8.691], ["Co", 0.0, 4.382, 8.691], ["Co", 4.382, 0.0, 8.691], ["Co", 4.382, 4.382, 8.691], ["Co", 2.191, 0.915, 7.415], ["Co", 2.191, 5.297, 7.415], ["Co", 6.574, 0.915, 7.415], ["Co", 6.574, 5.297, 7.415], ["Si", 3.059, 3.059, 7.368], ["Si", 3.059, 7.441, 7.368], ["Si", 7.441, 3.059, 7.368], ["Si", 7.441, 7.441, 7.368], ["Si", 0.047, 0.868, 6.547], ["Si", 0.047, 5.25, 6.547], ["Si", 4.429, 0.868, 6.547], ["Si", 4.429, 5.25, 6.547], ["Co", 0.915, 3.106, 6.5], ["Co", 0.915, 7.488, 6.5], ["Co", 5.297, 3.106, 6.5], ["Co", 5.297, 7.488, 6.5], ["Co", 7.957, 5.973, 30.762], ["Co", 7.957, 1.591, 30.762], ["Co", 3.575, 5.973, 30.762], ["Co", 3.575, 1.591, 30.762], ["Si", 0.06, 8.211, 30.81], ["Si", 0.06, 3.829, 30.81], ["Si", 4.442, 8.211, 30.81], ["Si", 4.442, 3.829, 30.81], ["Si", 5.813, 6.02, 31.63], ["Si", 5.813, 1.638, 31.63], ["Si", 1.431, 6.02, 31.63], ["Si", 1.431, 1.638, 31.63], ["Co", 6.681, 8.164, 31.677], ["Co", 6.681, 3.782, 31.677], ["Co", 2.298, 8.164, 31.677], ["Co", 2.298, 3.782, 31.677], ["Co", 0.107, 0.314, 32.954], ["Co", 0.107, 4.696, 32.954], ["Co", 4.49, 0.314, 32.954], ["Co", 4.49, 4.696, 32.954], ["Si", 8.004, 6.84, 33.001], ["Si", 8.004, 2.458, 33.001], ["Si", 3.622, 6.84, 33.001], ["Si", 3.622, 2.458, 33.001], ["Si", 6.634, 0.267, 33.821], ["Si", 6.634, 4.649, 33.821], ["Si", 2.251, 0.267, 33.821], ["Si", 2.251, 4.649, 33.821], ["Co", 5.766, 6.888, 33.868], ["Co", 5.766, 2.505, 33.868], ["Co", 1.384, 6.888, 33.868], ["Co", 1.384, 2.505, 33.868], ["Co", 0.759, 7.092, 15.578], ["Co", 3.396, 4.26, 15.711], ["Co", 5.292, 7.688, 15.555], ["Co", 8.01, 4.734, 15.488], ["Si", 2.506, 3.002, 19.697], ["Si", 0.804, 8.672, 17.115], ["Si", 1.364, 5.081, 16.516], ["Si", 6.372, 0.09, 20.492], ["Si", 8.056, 2.265, 16.17], ["Si", 7.222, 6.665, 16.445], ["Si", 5.607, 3.554, 17.117], ["Si", 3.703, 6.365, 16.672], ["Co", 1.069, 3.307, 15.173], ["Co", 1.017, 1.059, 15.31], ["Co", 4.562, 1.26, 15.467], ["Co", 5.444, 5.318, 15.493], ["Co", 3.035, 2.174, 13.977], ["Co", 3.149, 6.567, 14.092], ["Co", 7.54, 2.173, 14.012], ["Co", 7.416, 6.629, 14.062], ["Si", 2.228, 8.641, 13.891], ["Si", 2.268, 4.489, 13.814], ["Si", 6.544, 0.061, 13.89], ["Si", 6.561, 4.265, 13.852], ["Si", 0.878, 2.211, 13.122], ["Si", 0.848, 6.572, 13.251], ["Si", 5.268, 2.22, 13.258], ["Si", 5.259, 6.588, 13.279], ["Co", 0.017, 8.725, 13.088], ["Co", -0.004, 4.377, 13.033], ["Co", 4.379, -0.008, 13.09], ["Co", 4.411, 4.35, 13.067], ["Co", 2.201, 0.89, 11.795], ["Co", 2.191, 5.327, 11.759], ["Co", 6.573, 0.932, 11.782], ["Co", 6.571, 5.313, 11.806], ["Si", 3.058, 3.058, 11.76], ["Si", 3.086, 7.419, 11.785], ["Si", 7.455, 3.053, 11.738], ["Si", 7.422, 7.445, 11.801], ["Si", 0.042, 0.858, 10.955], ["Si", 0.047, 5.264, 10.938], ["Si", 4.436, 0.875, 10.958], ["Si", 4.44, 5.258, 10.95], ["Co", 0.923, 3.095, 10.88], ["Co", 0.926, 7.494, 10.914], ["Co", 5.302, 3.11, 10.894], ["Co", 5.304, 7.486, 10.901], ["Co", 7.75, 4.98, 24.036], ["Co", 5.744, 0.66, 25.021], ["Co", 4.793, 7.205, 24.246], ["Co", 4.416, 2.751, 24.062], ["Si", 8.481, 5.633, 18.973], ["Si", 7.893, 0.874, 24.17], ["Si", 2.289, 2.845, 24.814], ["Si", 3.58, 0.597, 24.159], ["Si", 6.576, 6.761, 22.758], ["Si", 0.543, 6.738, 23.915], ["Si", 1.39, 7.334, 21.0], ["Si", 4.68, 2.227, 21.861], ["Co", 6.623, 2.937, 24.859], ["Co", 5.442, 4.719, 22.843], ["Co", 2.475, 7.3, 24.909], ["Co", 0.113, 2.87, 24.225], ["Co", 7.973, 5.944, 26.417], ["Co", 7.985, 1.558, 26.406], ["Co", 3.617, 5.928, 26.439], ["Co", 3.581, 1.617, 26.322], ["Si", 0.092, 8.102, 26.423], ["Si", 0.004, 3.762, 26.351], ["Si", 4.457, 8.115, 26.429], ["Si", 4.477, 3.735, 26.398], ["Si", 5.804, 6.038, 27.227], ["Si", 5.794, 1.624, 27.141], ["Si", 1.416, 5.991, 27.125], ["Si", 1.401, 1.608, 27.146], ["Co", 6.668, 8.143, 27.284], ["Co", 6.669, 3.737, 27.313], ["Co", 2.283, 8.134, 27.291], ["Co", 2.275, 3.716, 27.28], ["Co", 0.107, 0.308, 28.578], ["Co", 0.117, 4.685, 28.564], ["Co", 4.49, 0.323, 28.56], ["Co", 4.49, 4.677, 28.585], ["Si", 8.015, 6.831, 28.596], ["Si", 8.015, 2.452, 28.606], ["Si", 3.618, 6.833, 28.613], ["Si", 3.625, 2.453, 28.591], ["Si", 6.637, 0.279, 29.405], ["Si", 6.635, 4.656, 29.42], ["Si", 2.249, 0.27, 29.414], ["Si", 2.251, 4.652, 29.405], ["Co", 5.764, 6.903, 29.476], ["Co", 5.758, 2.509, 29.475], ["Co", 1.378, 6.888, 29.477], ["Co", 1.38, 2.509, 29.474], ["O", 2.7, 4.586, 19.897], ["O", 1.186, 0.163, 21.14], ["Co", 7.607, 0.082, 15.873], ["Si", 6.052, 4.369, 20.07], ["O", 0.988, 2.603, 20.125], ["Co", 7.317, 7.548, 24.66], ["O", 6.824, 7.494, 21.283], ["O", 5.073, 5.605, 20.526], ["O", 5.365, 3.922, 18.693], ["O", 7.618, 1.118, 20.372], ["O", 5.854, 8.662, 18.947], ["O", 5.301, 0.761, 21.472], ["O", 7.623, 4.698, 19.985], ["Si", 0.423, 1.104, 20.074], ["O", 7.313, 3.353, 17.169], ["O", 0.704, 0.444, 18.622], ["O", 2.714, 2.413, 18.198], ["O", 0.533, 6.757, 19.768], ["O", 7.349, 6.352, 18.065], ["Si", 3.623, 5.901, 19.828], ["O", 3.765, 6.412, 18.318], ["Co", 1.428, 4.974, 25.064], ["O", 3.481, 2.308, 20.761], ["O", 0.834, 6.616, 22.306], ["O", 2.956, 7.044, 20.749], ["O", 0.808, 4.848, 18.068], ["O", 5.858, 3.31, 21.287], ["O", 5.308, 1.871, 17.238], ["Si", 5.962, 0.318, 17.356], ["Co", 1.328, 0.64, 24.99], ["Co", 5.745, 5.152, 25.13], ["Si", 3.554, 5.07, 24.221], ["Co", 2.906, 8.392, 16.026], ["Si", 2.61, 2.324, 16.548]]}, "run_times": ["r²SCAN relaxation of a bulk crystal, in our DFT code (8 atoms): 12 s on 16 vCPUs (AMD EPYC).", "r²SCAN relaxation of the bulk crystals on their common plane lattice, in our DFT code (8 atoms): 23 s on 16 vCPUs (AMD EPYC).", "search for the stack's forms with the learned potentials PET-MAD-XS and PET-MAD, 13 runs (182 to 194 atoms): 3,034 to 12,181 s each on 16 vCPUs (AMD EPYC, Intel Xeon).", "r²SCAN relaxation of the stack, in our DFT code, 16 runs (190 to 196 atoms): 22 to 543 s each on one H200.", "r²SCAN single point of a strained bulk crystal, in our DFT code (8 atoms): 44 s on 16 vCPUs (AMD EPYC).", "r²SCAN single point, in our DFT code, 11 runs (81 to 194 atoms): 99 to 943 s each on one H200.", "search for the weakest cut with the learned potentials PET-MAD-XS and PET-MAD, 2 runs (194 atoms): 1,044 to 1,457 s each on 16 vCPUs (AMD EPYC, Intel Xeon).", "r²SCAN relaxation of one of the parted halves, in our DFT code, 12 runs (81 to 113 atoms): 12 to 66 s each on one H200.", "PBEsol relaxation of a bulk crystal, in our DFT code (8 atoms): 11 s on 16 vCPUs (AMD EPYC).", "PBEsol single point, in our DFT code, 3 runs (81 to 194 atoms): 30 to 70 s each on one H200.", "RPBE relaxation of a bulk crystal, in our DFT code (8 atoms): 15 s on 16 vCPUs (AMD EPYC).", "RPBE single point, in our DFT code, 3 runs (81 to 194 atoms): 22 to 37 s each on one H200.", "r²SCAN transmission in our DFT code, 7 runs (368 to 370 atoms): 454 to 6,984 s each on one H100.", "PBEsol transmission in our DFT code, 2 runs (370 atoms): 479 to 4,473 s each on one H100.", "LDA transmission in our DFT code, 2 runs (370 atoms): 579 to 6,486 s each on one H100.", "transmission in our DFT code, with no result as it passed its time limit: 7,204 s on one H100.", "r²SCAN transmission in our DFT code, in which at least one calculation stopped for want of memory: 4 s on 32 vCPUs (Intel Xeon)."]}